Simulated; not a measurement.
{"formula": "KNaPrNbO5", "space_group": "P4/nmm", "property": "surface energy and band edges", "of": {"face": "(1 0 1)", "termination": "Na, with 2 O at 0.88 Å beneath it as cut"}, "method": {"name": "r²SCAN on a slab, with HSE06 for the band edges that are marked so", "program": "our DFT code", "known_error": "In our tests on ten faces, ionisation energies were on average 0.4 eV off in HSE06 and 0.8 in r²SCAN, and up to 1.1 and 1.7 too low (MgO), and seven faces' affinities 0.3 and 0.4 eV off on average, and up to 0.9 and 1.2; the surface energy is untested."}, "notes": ["The cut parts a slightly buckled plane of atoms, and a face that ends in the whole plane can have very different values.", "The cut breaks 10.3 K–O (2.90 to 3.38 Å), 6.9 Na–O (2.31 Å) and 6.9 Pr–O (2.50 Å) bonds per nm², for the two new faces together.", "The band edges leave out the 4f levels of Pr, which may really lie in the gap and set the ionisation energy or the affinity.", "The slab is bare and stoichiometric. A learned potential (PET-OMat) chose its cut and starting positions, from which r²SCAN relaxed it, with its middle held. A reconstruction may have been missed.", "The remaining notes are on the crystal's structure and ground state.", "Pr is calculated as trivalent, with its 4f electrons held in the core, so their moment and levels are left out. Its PAW file is pslibrary's, regenerated with an added f projector that was set by agreement with VASP.", "Pr's filled 4f level can really lie above the anions' bands, and narrow the gap greatly.", "The gap in r²SCAN is usually too narrow, unless a real 4f level lies inside it."], "structure": {"origin_choice": 2, "cell": {"a": 5.766, "c": 8.26}, "sites": [["K", "2a", 0.75, 0.25, 0], ["Na", "2c", 0.25, 0.25, 0.2411], ["Pr", "2b", 0.75, 0.25, 0.5], ["Nb", "2c", 0.25, 0.25, 0.7454], ["O", "2c", 0.25, 0.25, 0.9675], ["O", "8j", 0.0207, 0.0207, 0.6745]], "relaxed_in": "r²SCAN", "starting_structure": "a calculated one from the Materials Project", "slab": {"atoms": 90, "thickness_A": 23.6, "surface_cell": {"a": 5.77, "b": 10.07, "gamma": 90.0}}}, "values": {"surface_energy_J_per_m2": 0.66, "ionisation_energy_eV": 4.45, "electron_affinity_eV": 0.66, "ionisation_energy_hse06_eV": 5.17, "electron_affinity_hse06_eV": 0.36, "tensile_surface_stress_averaged_over_directions_N_per_m": 0.1, "outer_atoms_move_out_from_slab_middle_A": {"Na": -0.2}}, "ground_state": {"method": "r²SCAN", "program": "our DFT code", "energy_above_hull_meV_per_atom": 0, "magnetic_order_without_4f_moments": "none"}, "run_times": {"this_property": ["The learned potential PET-OMat, first guess at the structure, which DFT may not use (18 atoms): 9 s on 4 vCPUs (Intel Xeon).", "The learned potential PET-OMat, screening and relaxations of candidate slabs, 3 runs (at most 128 atoms): from 2.2 min (1 face) to 12 min (13 faces) on 16 vCPUs (AMD EPYC), summing to 18 min.", "Our DFT code, r²SCAN relaxation in a fixed cell, 5 runs (cell with vacuum): from 15 s (36 atoms, 6 k-points, 6 steps) to 64 s (90 atoms, 6 k-points, 5 steps) on 16 vCPUs (AMD EPYC), summing to 2.7 min.", "Our DFT code, r²SCAN single point, 6 runs (cell with vacuum): from 9 s (36 atoms, 12 k-points) to 37 s (90 atoms, 8 k-points) on 16 vCPUs (AMD EPYC), summing to 2.2 min.", "Our DFT code, r²SCAN single point, 3 runs: from 18 s (18 atoms, 60 k-points) to 23 s (36 atoms, 6 k-points, cell with vacuum) on 4 vCPUs (AMD EPYC), summing to 64 s.", "Our DFT code, r²SCAN single point, 3 runs: from 8 s (18 atoms, 48 k-points) to 56 s (36 atoms, 16 k-points, cell with vacuum) on 4 vCPUs (Intel Xeon), summing to 72 s.", "Our DFT code, r²SCAN single point with band energies, 3 runs (cell with vacuum): from 33 s (54 atoms, 16 k-points, bands at 28 k-points) to 78 s (90 atoms, 8 k-points, bands at 18 k-points) on 16 vCPUs (AMD EPYC), summing to 2.5 min.", "Our DFT code, r²SCAN single point with band energies (18 atoms, 32 k-points, bands at 1 k-point): 9 s on 4 vCPUs (AMD EPYC).", "Our DFT code, HSE06 single point, 4 runs: from 19 s (18 atoms, 32 k-points) to 76 min (54 atoms, 6 k-points, cell with vacuum) on 16 vCPUs (AMD EPYC), summing to 88 min.", "Our DFT code, r²SCAN relaxation in a fixed cell (36 atoms, 9 k-points, cell with vacuum, 5 steps): 35 s on 4 vCPUs (Intel Xeon 6975P-C).", "Together these used 30 vCPU-hours.", "These runs were for 3 cuts of its faces together."]}}